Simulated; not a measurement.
{"formula": "Yb2Ni12P7", "space_group": "P-6", "property": "cell", "units": {"volume": "Å³ per atom", "a": "Å", "c": "Å"}, "notes": ["A calculated cell leaves out zero-point and thermal expansion, unless its method names them.", "The starting structure is a calculated one from the Materials Project, with 21 atoms in the primitive cell.", "The ground states with a U are in PBE+U (U = 6.2 eV on Ni).", "Each ground state has the lowest of a few collinear magnetic orders, which needn't be the real crystal's.", "A method without structure_from relaxed the crystal itself. Its time sums all of its runs on this crystal, with any search of magnetic orders. A method with structure_from starts from that ground state, whose runs its time leaves out, and so does one with relaxed_again_from, which then relaxes the crystal by its own method. Runs on elements and free atoms, which many crystals share, are mostly left out too. Machines differ, so like runs' times can differ severalfold. K-points are counted before symmetry."], "calculated": {"the local density approximation": [{"method": "LDA", "program": "our DFT code", "values": {"volume": 11.55, "a": 8.86, "c": 3.567}, "magnetic_order": "none", "vCPU_hours": 13, "longest_run": "Our DFT code, LDA single point (42 atoms, 80 k-points, spin-polarised, light settings): 21 min on 16 vCPUs (Intel Xeon)"}], "GGAs": [{"method": "BLYP", "program": "our DFT code", "values": {"volume": 13.2, "a": 9.22, "c": 3.767}, "magnetic_order": "none", "vCPU_hours": 9.8, "longest_run": "Our DFT code, BLYP single point (42 atoms, 80 k-points, spin-polarised, light settings): 7.7 min on 16 vCPUs (Intel Xeon)"}, {"method": "PBE", "program": "our DFT code", "values": {"volume": 12.4, "a": 9.064, "c": 3.659}, "magnetic_order": "none", "vCPU_hours": 8.6, "longest_run": "Our DFT code, PBE single point (21 atoms, 160 k-points, spin-polarised, light settings): 8.7 min on 4 vCPUs (Intel Xeon)"}, {"method": "PBEsol", "program": "our DFT code", "notes": ["PBEsol puts Yb's filled 4f levels too high, which narrows the gap of a compound of divalent Yb or closes it, and its volume can be 10% too small."], "values": {"volume": 11.88, "a": 8.944, "c": 3.6}, "magnetic_order": "none", "vCPU_hours": 8.8, "longest_run": "Our DFT code, PBEsol single point (21 atoms, 160 k-points, spin-polarised, light settings): 9.2 min on 4 vCPUs (Intel Xeon)"}, {"method": "revPBE", "program": "our DFT code", "values": {"volume": 12.63, "a": 9.117, "c": 3.684}, "magnetic_order": "none", "vCPU_hours": 11, "longest_run": "Our DFT code, revPBE single point (21 atoms, 160 k-points, spin-polarised, light settings): 12 min on 4 vCPUs (Intel Xeon)"}, {"method": "RPBE", "program": "our DFT code", "values": {"volume": 12.72, "a": 9.137, "c": 3.694}, "magnetic_order": "none", "vCPU_hours": 9.9, "longest_run": "Our DFT code, RPBE single point (21 atoms, 160 k-points, spin-polarised, light settings): 12 min on 4 vCPUs (Intel Xeon)"}], "GGAs with dispersion forces": [{"method": "PBE+D3", "program": "our DFT code", "values": {"volume": 11.91, "a": 8.959, "c": 3.598}, "magnetic_order": "none", "vCPU_hours": 11, "longest_run": "Our DFT code, PBE+D3 single point (21 atoms, 160 k-points, spin-polarised, light settings): 13 min on 16 vCPUs (Intel Xeon)"}, {"method": "revPBE+D3", "program": "our DFT code", "values": {"volume": 11.67, "a": 8.911, "c": 3.565}, "magnetic_order": "none", "vCPU_hours": 9.0, "longest_run": "Our DFT code, revPBE+D3 single point (21 atoms, 160 k-points, spin-polarised, light settings): 11 min on 4 vCPUs (Intel Xeon)"}, {"method": "rVV10", "program": "VASP 6.6.1", "values": {"volume": 12.71, "a": 9.13, "c": 3.699}, "magnetic_order": "none"}], "meta-GGAs": [{"method": "r²SCAN", "program": "our DFT code", "values": {"volume": 12.08, "a": 8.985, "c": 3.629}, "magnetic_order": "none", "vCPU_hours": 16, "longest_run": "Our DFT code, r²SCAN single point (21 atoms, 63 k-points, spin-polarised): 8.0 min on 4 vCPUs (Intel Xeon)"}, {"method": "r²SCAN+D3", "program": "our DFT code", "values": {"volume": 11.87, "a": 8.937, "c": 3.603}, "magnetic_order": "none", "vCPU_hours": 12, "longest_run": "Our DFT code, r²SCAN+D3 single point (42 atoms, 80 k-points, spin-polarised, light settings): 9.6 min on 16 vCPUs (Intel Xeon)"}, {"method": "r²SCAN+D4", "program": "our DFT code", "values": {"volume": 11.96, "a": 8.957, "c": 3.613}, "magnetic_order": "none", "vCPU_hours": 15, "longest_run": "Our DFT code, r²SCAN+D4 single point (21 atoms, 160 k-points, spin-polarised, light settings): 11 min on 16 vCPUs (Intel Xeon)"}, {"method": "r²SCAN+rVV10", "program": "our DFT code", "values": {"volume": 11.96, "a": 8.96, "c": 3.614}, "magnetic_order": "none", "vCPU_hours": 14, "longest_run": "Our DFT code, r²SCAN+rVV10 single point (21 atoms, 63 k-points, spin-polarised): 9.6 min on 4 vCPUs (Intel Xeon)"}], "functionals with a Hubbard U": [{"method": "PBE+U", "program": "our DFT code", "values": {"volume": 12.79, "a": 9.114, "c": 3.733}, "magnetic_order": "ferromagnetic", "vCPU_hours": 92, "longest_run": "Our DFT code, PBE+U single point (42 atoms, 80 k-points, spin-polarised, light settings): 73 min on 16 vCPUs (Intel Xeon)"}], "hybrid functionals": [{"method": "B3LYP", "program": "our DFT code", "values": {"volume": 12.72, "a": 9.128, "c": 3.704}, "magnetic_order": "none", "vCPU_hours": 25, "longest_run": "Our DFT code, B3LYP relaxation (21 atoms, 63 k-points, 6 steps): 12 min on 16 vCPUs (AMD EPYC)"}, {"method": "HSE06", "program": "our DFT code", "values": {"volume": 12.08, "a": 8.992, "c": 3.623}, "magnetic_order": "ferromagnetic", "vCPU_hours": 52, "longest_run": "Our DFT code, HSE06 relaxation (21 atoms, 63 k-points, 5 steps): 29 min on 16 vCPUs (Intel Xeon)"}, {"method": "HSE06+D3", "program": "our DFT code", "values": {"volume": 11.52, "a": 8.865, "c": 3.553}, "magnetic_order": "ferromagnetic", "vCPU_hours": 46, "longest_run": "Our DFT code, HSE06+D3 relaxation (21 atoms, 63 k-points, spin-polarised, 6 steps): 24 min on 32 vCPUs (AMD EPYC)"}, {"method": "HSEsol", "program": "our DFT code", "values": {"volume": 11.73, "a": 8.908, "c": 3.584}, "magnetic_order": "ferromagnetic", "vCPU_hours": 54, "longest_run": "Our DFT code, HSEsol single point (21 atoms, 63 k-points, spin-polarised): 24 min on 32 vCPUs (Intel Xeon)"}, {"method": "PBE0", "program": "our DFT code", "values": {"volume": 12.04, "a": 8.99, "c": 3.614}, "magnetic_order": "none", "vCPU_hours": 32, "longest_run": "Our DFT code, PBE0 relaxation (21 atoms, 63 k-points, 5 steps): 21 min on 16 vCPUs (Intel Xeon)"}, {"method": "r²SCANh", "program": "our DFT code", "values": {"volume": 11.99, "a": 8.968, "c": 3.614}, "magnetic_order": "ferromagnetic", "vCPU_hours": 64, "longest_run": "Our DFT code, r²SCANh relaxation (21 atoms, 63 k-points, 5 steps): 38 min on 16 vCPUs (Intel Xeon)"}]}, "without_a_value": [{"methods": ["SCAN in VASP"], "why": "Our set-up doesn't run it."}, {"methods": ["r²SCAN0 in our DFT code"], "why": "It gave no result. The electrons lost their state as the crystal relaxed in r²SCAN0."}, {"methods": ["AM05 in VASP", "BEEF-vdW in VASP", "vdW-DF2 in VASP", "rev-vdW-DF2 in VASP", "optB86b-vdW in VASP", "optB88-vdW in VASP", "vdW-DF-cx in VASP", "vdW-DF3-opt2 in VASP", "LAK in VASP", "r²SCAN in VASP", "revTPSS in VASP", "MS2 in VASP"], "why": "It gave no result. The electrons did not reach self-consistency."}, {"methods": ["OFR2 in VASP"], "why": "It gave no result. It was stopped before it finished."}]}